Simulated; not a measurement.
{"formula": "Zr6Co5Ru", "space_group": "Cmmm", "property": "orbital make-up of the electronic states", "method": {"name": "r²SCAN, with Löwdin's projections of the states", "program": "our DFT code", "known_error": "In our tests on 61 crystals, our DFT code and VASP agreed within 0.05 eV on a centre and 1 point on a share nine times in ten, but another choice of orbitals often changes a share by 10 to 60% of itself, and typically moves a centre by 0.1 eV, or by 0.3 for an early metal's d and 0.7 for a metal's p."}, "notes": ["Our DFT code projects the states on free atoms' orbitals, made orthogonal by Löwdin's method, and our own script averages over energy, so counts and shares are approximate.", "A shell's centre is the mean energy of the middle 80% of its filled states, over all its element's atoms, and its marks are the means around their 10% and 90% points. Its count includes its share of the bonds, so a formally empty shell has one too.", "Energies are from the Fermi level, and states are counted down to −12 eV, or −17 for Zr 4d. A shell may have gaps between its marks, so its centre is a mean and needn't be a level. Weight in a distant band can pull a mark far out, and the centre too.", "Densities of states are of both spins, and are converged to about 5%, except beside narrow peaks and in dips. Those at the Fermi level are averaged over about 0.1 eV, so beside a steep edge they take in its tail.", "The rest of the states lies in shells that aren't named, such as most elements' outer s, or in no orbital, as between the atoms. Most metals' empty p shells aren't projected on, so their neighbours' counts and shares take in part of that weight.", "The remaining notes are on the crystal's structure and ground state.", "r²SCAN puts the magnetic metals Cr, Fe and Co too low in energy beside many of their compounds, so one that has been made can seem unstable, most of all where that element is among its competing phases.", "r²SCAN can give a metal moments that are too large, or that the real one lacks, and can choose the wrong order."], "values": {"filled_shells": {"Zr 4d": {"electrons_per_atom": 3.1, "centre_eV": -2.42, "lower_mark_eV": -4.2, "upper_mark_eV": -0.6}, "Co 3d": {"electrons_per_atom": 7.8, "centre_eV": -2.4, "lower_mark_eV": -3.7, "upper_mark_eV": -1.3}, "Ru 4d": {"electrons_per_atom": 7.4, "centre_eV": -2.71, "lower_mark_eV": -4.0, "upper_mark_eV": -1.4}}, "states_at_the_fermi_level_per_eV_per_atom": 0.54, "mean_states_per_eV_per_atom_in_ranges_from_the_fermi_level": {"−1.5 to 0 eV": 0.83, "−0.3 to 0 eV": 0.52, "0 to 0.3 eV": 0.59, "0 to 1.5 eV": 0.91}, "shares_at_the_fermi_level_percent": {"Zr 4d": 61, "Co 3d": 17, "Ru 4d": 3, "the rest": 19}, "states_at_the_fermi_level_per_eV_per_atom_of_its_element": {"Zr 4d": 0.66, "Co 3d": 0.22, "Ru 4d": 0.19}}, "structure": {"cell": {"a": 4.554, "b": 13.683, "c": 6.425}, "sites": [["Zr", "4k", 0, 0, 0.248], ["Zr", "8n", 0, 0.3325, 0.2491], ["Co", "2b", 0.5, 0, 0], ["Co", "4i", 0, 0.1656, 0], ["Co", "4j", 0, 0.1671, 0.5], ["Ru", "2c", 0.5, 0, 0.5]], "relaxed_in": "r²SCAN", "starting_structure": "a calculated one from the Alexandria database"}, "ground_state": {"method": "r²SCAN", "program": "our DFT code", "energy_above_hull_meV_per_atom": 7, "magnetic_order": "ferromagnetic"}, "notes_on_the_results": {"notes": ["Within 1.5 eV of the Fermi level the density of states, per eV and atom and averaged over about 0.1 eV, is highest (2.07) at +1.35 eV. Within 1.5 eV of the Fermi level it is lowest (0.44) at +0.80 eV."]}, "run_times": {"this_property": ["Our DFT code, r²SCAN single point with density of states (12 atoms, 384 k-points, 2,250-point k-mesh for the density of states, spin-polarised): 1.9 min on 16 vCPUs (AMD EPYC)."]}}